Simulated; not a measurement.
{"formula": "SrAgO2", "space_group": "P4/mmm", "property": "optical response and colour of a metal", "method": {"name": "r²SCAN", "program": "dft", "known_error": "In our tests on 21 metals, its reflectance near 633 nm missed the measured one by 4 percentage points in the median, but by 19 to 28 in copper, TiN and AuAl₂, and in an earlier test by 38 in VN."}, "notes": ["The spectrum is that of independent particles, without local fields or spin–orbit coupling. The free electrons' damping isn't calculated, but taken as 0.1 eV. The transitions between bands are smeared by 0.1 eV, and their lifetimes, which would smooth peaks and dips, are left out.", "A reflectance is a flat surface's at normal incidence, and the colour is that of its mirror reflection in daylight. They and ε are means over polarisations. The film is free-standing and has that mean ε, and the sunlight is AM1.5G. The sphere is far smaller than the wavelength, and a value for a range is a mean over photon energy. The dip is the lowest clear local minimum from 390 to 750 nm, and its place is only rough.", "r²SCAN puts the filled d bands of Ag too high, so any transitions from them begin too low, in a true metal by some tenths of an eV.", "The lowest plasmon is taken as the first energy at which ε₁ rises through zero with an ε₂ under 2, or under 5 if that zero is sharp. The strongest peak of energy loss can lie far higher."], "caution": "The crystal's structure or ground state is in some doubt; see the notes after the results.", "structure": {"cell": {"a": 4.198, "c": 3.363}, "sites": [["Ag", "1a", 0, 0, 0], ["Sr", "1d", 0.5, 0.5, 0.5], ["O", "2f", 0, 0.5, 0]], "relaxed_in": "r²SCAN", "starting_structure": "a calculated one from the Alexandria database"}, "values": {"unscreened_plasma_energy_of_free_electrons_eV": 4.53, "least_unscreened_plasma_energy_over_polarisations_eV": 0.69, "polarisation_of_plasmon_and_onset": "across c", "lowest_plasmon_eV": 2.32, "interband_onset_eV": 2.16, "width_of_clear_window_above_plasmon_eV": 0.0, "reflectance_percent": {"450 nm": 16, "550 nm": 20, "633 nm": 51, "650 nm": 54}, "permittivity_at_633_nm": {"ε1": -0.25, "ε2": 0.76}, "dip_in_reflectance": {"wavelength_nm": 500, "reflectance_percent": 12}, "interband_ε2": {"0.5 eV": 0.0, "0.75 eV": 0.0, "1 eV": 0.0, "1.25 eV": 0.06, "1.5 eV": 0.27, "2 eV": 0.5, "3 eV": 1.4, "5 eV": 2.6}, "plasmonic_quality_−ε1/ε2_at_633_nm": 0.33, "colour_CIELAB": {"L*": 58, "a*": 27, "b*": 21, "C*": 34}, "sunlight_absorbed_by_an_opaque_piece_percent": 53, "daylight_through_a_10_nm_film_percent": 89, "width_of_hyperbolic_range_eV": 1.74, "absorption_of_a_small_sphere_in_water_um2_per_um3": {"400 to 700 nm": 32, "700 to 1350 nm": 9.5}, "mean_interband_ε2_from_800_to_2500_nm": 0.06}, "ground_state": {"method": "r²SCAN", "program": "dft", "energy_above_hull_meV_per_atom": 0, "magnetic_order": "none"}, "notes_on_the_results": {"notes": ["The free electrons' plasma energy is 4.53 eV (5.5 across c and 0.7 along c). The plasmon is given for light polarised across c, where the crystal conducts best. With the transitions between bands, the lowest plasmon lies at 2.32 eV, where that polarisation's ε₁ rises through zero and ε₂, with the free electrons' part, is 1.6. By axis, the lowest plasmons are: 2.32 eV across c and 0.32 eV along c.", "Up to 8 eV, the mean ε₂ of the transitions between bands has local peaks of 1.8 at 2.7 eV, 3.0 at 4.3 eV and 2.6 at 6.0 eV. For light polarised across c, the ε₂ of the transitions between bands first reaches 1 at 2.16 eV. It is over 1 at the plasmon, so no clear window, in which it would stay under 1, opens there.", "At 633 nm, by axis, ε is −2.6 + 1.1i across c and 4.4 + 0.06i along c. Depending on the polarisation, it reflects 70% across c and 13% along c, a contrast of 57 points.", "Between 0.5 and 5 eV, a small sphere of it in water absorbs with its most prominent peak at 1.87 eV, where its cross-section for each volume is 113 μm² per μm³ and ε is −3.5 + 1.2i for the polarisation that absorbs most. The sphere's plasmon needs ε₁ near −3.5 and a small ε₂.", "From 0.37 eV to 2.11 eV the crystal is hyperbolic: ε₁ is negative for one polarisation and positive for another, and in both larger in size than ε₂. The loss matters least at 1.16 eV, where ε is −17 + 2.0i across c and 4.0 + 0.04i along c. Its lower end is set by the positive ε₁, and just beyond it ε is 0.81 + 0.96i along c. Its upper end is set by the negative ε₁, and just beyond it ε is −1.1 + 1.2i across c.", "The remaining notes are on the crystal's structure and ground state.", "The crystal's relaxation began in space group Pmma with 8 atoms in the primitive cell, and ended within 0.03 Å of the higher symmetry of space group P4/mmm.", "Learned potentials relaxed some other structures of this formula and put them higher, and DFT didn't calculate them, so one may still be lower.", "By the formula's charges, there are holes on its Ag or its anions, which r²SCAN may spread too far. So the real crystal may have moments or a gap, as most other salts with such holes do in our calculations."]}, "run_times": {"this_property": ["r²SCAN single point with independent-particle optics (4 atoms, 1,008 k-points, 252-point k-mesh for the optics, 45 bands, k·p interpolation between the k-points): 27 s on 4 vCPUs (Intel Xeon)."]}}